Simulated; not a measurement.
{"formula": "Fe2Co2Ge", "space_group": "R-3m", "property": "surface energy and work function", "of": {"face": "(0 0 0 1)", "terminations": ["Ge, with Co at 0.85 Å beneath it as cut", "Co, with Fe at 0.78 Å beneath it as cut"]}, "method": {"name": "r²SCAN on a slab", "program": "dft", "known_error": "In our r²SCAN tests on four faces of Fe and Ni, work functions were 0.25 to 1.0 eV too low, and Fe's mean surface energy matched measurement; other magnets' are untested."}, "notes": ["The slab was started in the crystal's magnetic order, and no other was tried at the face.", "The surface stress is rough: in our test on one face of a metal, it went from 0.8 to 1.9 N/m with the mesh and the thickness.", "The moments are sizes, for each element's outermost atoms, however deep those lie. Each is within a sphere whose radius is about 0.4 of its atom's shortest bond, so a change in that bond at the face changes the value by that alone.", "The cut breaks 28.8 Fe–Ge (2.56 to 2.83 Å), 21.6 Co–Co (2.87 Å), 21.6 Co–Ge (2.46 Å) and 14.4 Fe–Co (2.47 Å) bonds per nm², for the two new faces together.", "The slab's two sides differ, so its energy and stress are their means, and any pair of numbers is in the order of the terminations.", "The slab is bare and stoichiometric. A learned potential (PET-OMat) chose its cut and starting positions, from which r²SCAN relaxed it, with its middle held. A reconstruction may have been missed, and no other thickness was tried.", "The remaining notes are on the crystal's structure and ground state.", "r²SCAN puts the magnetic metals Cr, Fe and Co too low in energy beside many of their compounds, so one that has been made can seem unstable, most of all where that element is among its competing phases.", "r²SCAN can give a metal moments that are too large, or that the real one lacks, and can choose the wrong order."], "values": {"mean_surface_energy_J_per_m2": 2.18, "work_function_eV": [4.95, 4.52], "mean_tensile_surface_stress_averaged_over_directions_N_per_m": 1.8, "outer_atoms_move_out_from_slab_middle_A": [{"Ge": -0.1}, {"Co": -0.21}], "moment_within_spheres_of_topmost_atoms_μB": [{"Co": 1.61, "Fe": 2.85}, {"Co": 2.1, "Fe": 2.73}], "their_moment_within_spheres_in_the_crystal_μB": [{"Co": 1.65, "Fe": 2.85}, {"Co": 1.65, "Fe": 2.85}]}, "structure": {"cell": {"a": 4.004, "c": 12.559}, "sites": [["Fe", "6c", 0, 0, 0.2039], ["Co", "6c", 0, 0, 0.4009], ["Ge", "3a", 0, 0, 0]], "relaxed_in": "r²SCAN", "starting_structure": "a calculated one from the Alexandria database", "slab": {"atoms": 15, "thickness_A": 12.6, "surface_cell": {"a": 4.0, "b": 4.0, "gamma": 120.0}}}, "ground_state": {"method": "r²SCAN", "program": "dft", "energy_above_hull_meV_per_atom": 54, "magnetic_order": "ferromagnetic"}, "notes_on_the_results": {"notes": ["Another cut of this face gives 2.17 J/m²."]}, "run_times": {"this_property": ["The learned potential PET-OMat, first guess at the structure, which DFT may not use (5 atoms): 6 s on 4 vCPUs (AMD EPYC).", "The learned potential PET-OMat, screening and relaxations of candidate slabs, 3 runs (at most 96 atoms): from 25 s (1 face) to 87 s (15 faces) on 16 vCPUs, summing to 2.4 min.", "r²SCAN relaxation in a fixed cell, 2 runs (spin-polarised, cell with vacuum, 5 steps): 7 s (30 atoms, 45 k-points) and 8 s (40 atoms, 40 k-points) on one H100 GPU.", "r²SCAN relaxation in a fixed cell, 3 runs (spin-polarised, cell with vacuum): from 18 s (15 atoms, 81 k-points, 4 steps) to 85 s (20 atoms, 81 k-points, 5 steps) on 16 vCPUs (AMD EPYC), summing to 3.0 min.", "r²SCAN single point, 2 runs (spin-polarised): 3.6 min (10 atoms, 1,920 k-points) and 9.4 min (30 atoms, 112 k-points, cell with vacuum) on 4 vCPUs.", "r²SCAN single point, 7 runs (spin-polarised): from 21 s (5 atoms, 3,136 k-points) to 4.1 min (40 atoms, 96 k-points, cell with vacuum) on 16 vCPUs, summing to 10 min.", "r²SCAN single point (5 atoms, 3,584 k-points, spin-polarised): 5.3 min on 4 vCPUs (Intel Xeon Platinum 8259CL).", "Together these used 5.4 vCPU-hours and 15 s of an H100.", "These runs were for 5 cuts of its faces together."]}}